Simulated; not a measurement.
{"formula": "Sr2HfO4", "space_group": "I4_1/acd", "property": "electric field gradients and quadrupole couplings", "method": {"name": "r²SCAN", "program": "dft", "known_error": "In our tests on 74 crystals, 83 quadrupole couplings of various elements lay typically 10% from the measured ones, and within 25% four times in five, though small ones can be far off."}, "notes": ["The gradients are for atoms at rest. Vzz is the tensor's principal value of largest size. A coupling is the size of eQVzz/h, for the isotope's tabulated quadrupole moment Q (Stone, IAEA, INDC(NDS)-0833, 2021). A site's number counts its element's sites in the structure's order.", "Spin–orbit coupling is left out, which can move the gradients at and beside Hf. In our tests it moved some heavy elements' by next to nothing, and Bi's in Bi₂Se₃ by over half.", "The remaining notes are on the crystal's structure and ground state.", "The gap in r²SCAN is typically 20 to 30% too narrow, by our tests."], "caution": "The crystal's structure or ground state is in some doubt; see the notes after the results.", "structure": {"origin_choice": 2, "cell": {"a": 5.707, "c": 26.05}, "sites": [["Sr", "16d", 0, 0.25, 0.0498], ["Hf", "8a", 0, 0.25, 0.375], ["O", "16d", 0, 0.25, 0.2941], ["O", "16f", 0.2019, 0.4519, 0.125]], "relaxed_in": "r²SCAN", "starting_structure": "a calculated one from the Alexandria database"}, "values": {"sites": {"Sr": {"Vzz_1e21_V_per_m2": -9.6, "asymmetry": 0.66, "isotope": "87Sr", "quadrupole_coupling_size_MHz": 70.8, "highest_NQR_line_MHz": 11.4}, "Hf": {"Vzz_1e21_V_per_m2": 4.39, "asymmetry": 0.0, "isotope": "177Hf", "quadrupole_coupling_size_MHz": 358, "highest_NQR_line_MHz": 76.7}, "O1": {"Vzz_1e21_V_per_m2": -2.47, "asymmetry": 0.06, "Vzz_axis": "along c (towards a neighbouring Hf)", "isotope": "17O", "quadrupole_coupling_size_MHz": 1.53, "highest_NQR_line_MHz": 0.457}, "O2": {"Vzz_1e21_V_per_m2": -0.64, "asymmetry": 0.12, "Vzz_axis": "at right angles to c (towards a neighbouring Hf)", "isotope": "17O", "quadrupole_coupling_size_MHz": 0.397, "highest_NQR_line_MHz": 0.119}}}, "ground_state": {"method": "r²SCAN", "program": "dft", "energy_above_hull_meV_per_atom": 18, "magnetic_order": "none"}, "notes_on_the_results": {"notes": ["By Löwdin's projections, O1's p orbital along the axis of Vzz holds 1.69 electrons, and the two across it 1.66 each on average; O2's p orbital along the axis of Vzz holds 1.66 electrons, and the two across it 1.67 each on average. These counts move charge from anions to cations, so they compare only between sites with like neighbours, and to about 0.03 electron. In our tests an imbalance of under 0.2 electron followed the gradient poorly.", "The remaining notes are on the crystal's structure and ground state.", "Another structure of this formula, one from the Materials Project in space group P4_2/ncm, lies 6 meV per atom below the crystal."]}, "run_times": {"this_property": ["r²SCAN single point with electric field gradients (28 atoms, 100 k-points): 29 s on 4 vCPUs (AMD EPYC).", "r²SCAN single point (28 atoms, 100 k-points): 39 s on 4 vCPUs (AMD EPYC).", "Together these used 4.5 vCPU-minutes."]}}